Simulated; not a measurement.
{"formula": "C24H32FeN8O4", "space_group": "P-1", "property": "relaxed structure and formation energy", "method": {"name": "r²SCAN+rVV10", "program": "dft", "known_error": "On molecular and organic crystals with hydrogen in our tests, none with a Hubbard U, it put 14 formation energies 0.1 eV per atom below their measured enthalpies, and made volumes 5% too small, on average. Its competing phases and elements may have used one too. Put on one zero, their energies agreed within 0.13 meV per atom in nine of ten, but about one magnetic run in fifty ended in another state."}, "notes": ["The hull is built from a list of measured and predicted phases of these elements, in the same method. Most of those were relaxed by a learned potential and then loosely by DFT, which in a few left the potential's cell as it was.", "In our tests the cohesive energies of 22 transition metals missed by 0.4 eV per atom on average, and a compound carries its elements' errors in proportion.", "The formation energy leaves out zero-point energy, which matters with so much hydrogen.", "An organic compound can lie far above the hull and still keep, since its bonds change only over high barriers.", "The groups are judged by their atoms' distances, and leave out bonds to metals.", "A label such as N1 counts that element's sites, in the structure's order.", "The formation energy is relative to N₂ molecules, H₂ molecules, ferromagnetic bcc Fe, graphite and O₂ molecules.", "Our list of phases has no other structure of this formula, so none was compared.", "Its gap is called direct or indirect in the zone of the magnetic cell, which is twice as large as the crystal's primitive cell and folds its bands.", "Without a U, the gap in r²SCAN+rVV10 of a compound with moments on an open d shell can be several times too narrow.", "r²SCAN+rVV10 can choose the wrong magnetic order, or give one to a crystal that really has none."], "caution": "Some of these results are doubtful; see the notes after them.", "values": {"formation_energy_eV_per_atom": -0.159, "energy_above_hull_meV_per_atom": 206, "cohesive_energy_eV_per_atom": 4.72, "band_gap_eV": 1.33, "gap_is_direct": true, "least_direct_gap_eV": 1.33, "density_g_per_cm3": 1.4, "volume_Å3_per_atom": 9.46, "magnetic_order": "antiferromagnetic", "kind_of_order_is_decided_in_this_method": true, "net_moment_μB_per_formula_unit": 0.0, "covalent_groups_of_non_metals_per_formula_unit": {"C3H7NO": 4, "C12H4N4": 1}, "dimensions_of_bonding": 2, "is_polar": false, "nearest_neighbours_Å": {"H–C": 1.09, "N–C": 1.17, "C–O": 1.23, "C–C": 1.38, "N–Fe": 2.06}, "neighbours": {"N1 and N4": "3 C at 1.33 to 1.46 Å", "N2 and N3": "1 C at 1.17 Å and 1 Fe at 2.06 to 2.07 Å (C–N–Fe 166 to 168°)", "H1, H2, H3, H4, H5, H6, H7, H8, H9, H10, H11, H12, H13, H14, H15 and H16": "1 C at 1.09 to 1.10 Å", "Fe": "4 N (2 at 2.06 and 2 at 2.07 Å) and 2 O at 2.11 Å [FeN₄O₂ octahedron]", "C1, C4, C5 and C6": "3 H at 1.09 Å and 1 N at 1.45 to 1.46 Å", "C2 and C3": "1 H at 1.10 Å, 1 O at 1.23 to 1.25 Å and 1 N at 1.33 to 1.34 Å (O–C–N 123 to 126°)", "C7 and C8": "1 N at 1.17 Å and 1 C at 1.38 Å (N–C–C 178 to 179°)", "C9 and C10": "1 H at 1.09 Å and 2 C at 1.38 to 1.40 Å (C–C–C 121°)", "C11 and C12": "3 C at 1.38 to 1.46 Å", "O1": "1 C at 1.25 Å and 1 Fe at 2.11 Å (C–O–Fe 129°)", "O2": "1 C at 1.23 Å"}, "lowest_mixture_of_other_formulas": [{"formula": "C", "share_of_atoms": 0.338}, {"formula": "NH3", "space_group": "P2_13", "share_of_atoms": 0.309, "formation_energy_eV_per_atom": -0.365, "structure_is_from": "the Materials Project"}, {"formula": "NH3·H2O", "space_group": "Pbca", "share_of_atoms": 0.271, "formation_energy_eV_per_atom": -0.675}, {"formula": "CH4", "space_group": "I-43m", "share_of_atoms": 0.048, "formation_energy_eV_per_atom": -0.258, "structure_is_from": "the Materials Project"}, {"formula": "Fe3O4", "space_group": "Fd-3m", "share_of_atoms": 0.034, "formation_energy_eV_per_atom": -1.677, "structure_is_from": "the Materials Project"}], "energy_above_that_mixture_meV_per_atom": 206}, "structure": {"cell": {"a": 7.291, "b": 8.616, "c": 11.312, "alpha": 78.6, "beta": 89.53, "gamma": 69.92}, "sites": [["N", "2i", 0.1664, 0.593, 0.4731], ["N", "2i", 0.2022, 0.9897, 0.1311], ["N", "2i", 0.2135, 0.99, 0.8779], ["N", "2i", 0.2809, 0.4724, 1.0187], ["H", "2i", 0.0058, 0.3989, 0.6775], ["H", "2i", 0.0565, 0.2047, 0.6309], ["H", "2i", 0.0166, 0.7903, 0.5503], ["H", "2i", 0.1324, 0.6647, 0.8782], ["H", "2i", 0.1557, 0.716, 0.2908], ["H", "2i", 0.2523, 0.3407, 0.1916], ["H", "2i", 0.2485, 0.3425, 0.4516], ["H", "2i", 0.3183, 0.5222, 0.1874], ["H", "2i", 0.283, 0.2507, 0.9679], ["H", "2i", 0.2478, 0.9205, 0.4082], ["H", "2i", 0.2504, 0.9261, 0.6248], ["H", "2i", 0.2989, 0.4128, 0.8477], ["H", "2i", 0.3771, 0.3769, 0.571], ["H", "2i", 0.4293, 0.4364, 0.4179], ["H", "2i", 0.493, 0.3329, 0.1583], ["H", "2i", 0.5052, 0.2922, 0.9508], ["Fe", "1a", 0, 0, 0], ["C", "2i", 0.06, 0.6808, 0.3576], ["C", "2i", 0.1338, 0.6649, 0.57], ["C", "2i", 0.164, 0.6307, 0.9766], ["C", "2i", 0.3393, 0.4137, 0.1469], ["C", "2i", 0.3141, 0.4279, 0.4787], ["C", "2i", 0.3457, 0.3498, 0.9414], ["C", "2i", 0.3397, 0.9863, 0.1852], ["C", "2i", 0.3435, 1.0019, 0.8202], ["C", "2i", 0.3576, 0.9571, 0.4481], ["C", "2i", 0.3583, 0.9613, 0.5698], ["C", "2i", 0.5015, 0.9867, 0.2479], ["C", "2i", 0.4999, 0.9947, 0.3757], ["O", "2i", 0.0969, 0.7334, 0.0434], ["O", "2i", 0.2193, 0.6029, 0.6706]], "relaxed_in": "r²SCAN+rVV10", "before_relaxation": {"source": "a measured one from the Crystallography Open Database", "space_group": "P-1", "cell": {"a": 7.335, "b": 8.848, "c": 11.466, "alpha": 82.2, "beta": 89.3, "gamma": 68.41}, "sites": [["N", "2i", 0.1639, 0.5998, 0.4604], ["N", "2i", 0.2041, 0.9934, 0.1323], ["N", "2i", 0.2193, 0.9875, 0.8763], ["N", "2i", 0.2619, 0.4822, 0.9928], ["H", "2i", 0.019, 0.372, 0.675], ["H", "2i", 0.023, 0.203, 0.6389], ["H", "2i", 0.0278, 0.7788, 0.551], ["H", "2i", 0.1488, 0.6832, 0.8804], ["H", "2i", 0.1569, 0.689, 0.2908], ["H", "2i", 0.198, 0.357, 0.1364], ["H", "2i", 0.247, 0.366, 0.432], ["H", "2i", 0.26, 0.5033, 0.1651], ["H", "2i", 0.265, 0.292, 0.917], ["H", "2i", 0.2669, 0.9281, 0.4111], ["H", "2i", 0.2689, 0.9304, 0.6132], ["H", "2i", 0.306, 0.4305, 0.8284], ["H", "2i", 0.362, 0.39, 0.5418], ["H", "2i", 0.416, 0.4399, 0.41], ["H", "2i", 0.423, 0.337, 0.1339], ["H", "2i", 0.474, 0.309, 0.922], ["Fe", "1a", 0, 0, 0], ["C", "2i", 0.0616, 0.6854, 0.3506], ["C", "2i", 0.124, 0.6707, 0.5583], ["C", "2i", 0.1684, 0.6422, 0.9621], ["C", "2i", 0.288, 0.4142, 0.1172], ["C", "2i", 0.3089, 0.4354, 0.4612], ["C", "2i", 0.3322, 0.3694, 0.9082], ["C", "2i", 0.3335, 0.9942, 0.1869], ["C", "2i", 0.3485, 0.9941, 0.8193], ["C", "2i", 0.3626, 0.9579, 0.4468], ["C", "2i", 0.3639, 0.9587, 0.5679], ["C", "2i", 0.4958, 0.9969, 0.249], ["C", "2i", 0.4975, 0.9996, 0.3765], ["O", "2i", 0.1049, 0.7418, 0.0326], ["O", "2i", 0.2, 0.6094, 0.6566]]}}, "measured": ["Measured at 110 K: a = 7.335 Å, b = 8.848 Å, c = 11.466 Å, α = 82.20°, β = 89.30° and γ = 68.41° (Zhang et al., Inorganic Chemistry Frontiers, 2015; COD 4348964). The relaxed volume is 4.7% smaller. In the measured cell, the relaxed fractional coordinates put the farthest atom 0.72 Å from its measured place."], "notes_on_the_results": {"notes": ["DFT reaches this structure both by itself and after a learned potential has taken the relaxation's first steps. No distortion of lower symmetry was looked for, except any that an order of spins or orbitals brings, so the crystal may be unstable against one.", "The crystal's relaxation moved far from the starting structure.", "The strongest bonds, judged by their lengths, form layers and separate C₃H₇ON groups, and the shortest contact between those is H–H at 2.23 Å. Between atoms other than H it is C–C at 3.30 Å."]}, "run_times": {"relaxation_and_ground_state": ["The learned potential PET-OMat, first guess at the structure, which DFT may not use (69 atoms): 20 s on 4 vCPUs (Intel Xeon).", "r²SCAN+rVV10 single point, 18 runs: from 6 s (69 atoms, 12 k-points, light settings) to 30 s (138 atoms, 9 k-points, spin-polarised, light settings) on 16 vCPUs (AMD EPYC), summing to 5.3 min.", "r²SCAN+rVV10 relaxation, 8 runs: from 23 s (69 atoms, 18 k-points, spin-polarised, 2 steps) to 89 s (69 atoms, 18 k-points, spin-polarised, 15 steps) on 16 vCPUs (AMD EPYC), summing to 7.4 min.", "r²SCAN+rVV10 single point with band energies, 3 runs (138 atoms, 32 k-points, spin-polarised): from 2.4 min (bands at 15 k-points) to 4.5 min (bands at 79 k-points) on 16 vCPUs (AMD EPYC), summing to 11 min.", "Together these used 6.3 vCPU-hours."]}}